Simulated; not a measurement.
{"property": "core-level binding energies and their shifts (XPS)", "surface": "Si(100)-(2×1), with one OH and one H on each dimer, and every OH on the same side of the row", "species": "Ti(OMe)4 (tetramethoxotitanium), after a reaction on the surface. It has become C4H13O5Ti (with OH from the slab, bonded to the surface's Si). Within the slab 1 Si–O bond opened.", "structure_from": "r²SCAN+rVV10 in our DFT code relaxed it, after a search with a learned potential. That search was for the whole adsorbate and met this product on the way, so other products may lie lower, and the barrier to it wasn't calculated. In that functional it lies at -1.12 eV from the clean slab and the free adsorbate.", "series": ["Core levels of the products of the adsorption of compounds of Ti on Si(100)-(2×1), with one OH and one H on each dimer, and every OH on the same side of the row, changing the ligands", "Core levels of the products of the adsorption of Ti(OMe)4 on Si(100), changing how the surface is ended"], "slab": "The slab was cut from the bulk crystal, with 7 atomic layers and an H-capped back. The lowest 2 layers and their H are held. The best arrangements from annealing with the learned potential PET-MAD-S were at most 0.01 eV lower in DFT. Here its cell has 56 Si, 36 H, 8 O, Ti and 4 C in all, on 1.18 nm², which makes 0.85 of the added species per nm². The clean face is metastable, as a rearranged form of a slab of 84 atoms lies about 0.8 eV lower in r²SCAN+rVV10.", "definition": "A binding energy is the energy that takes one electron out of that atom's core shell, with the other electrons relaxed and the nuclei held, as in the main line of an X-ray photoelectron spectrum (XPS). It counts from the clean face's vacuum level, with the substrate's own lines held where they are on the clean face, as spectra are aligned in practice. A measured spectrum counts from the sample's Fermi level, and so lies several eV lower, so it's the distances between the lines here, the substrate's included, that compare with one. A shift is this line less the other, so that a positive one is a higher binding energy. Its initial-state part is the change in the depth of the shell's Kohn–Sham level without a hole, and its final-state part is the rest, which is negative where the hole is better screened. Satellites, multiplets and vibrations are left out.", "method": "Plane-wave PAW DFT in VASP 6.6.1, in r²SCAN, HSE06 and PBEsol, all on that one structure, with a cutoff of 450 eV, real-space projectors, Gaussian smearing of 0.05 eV, a shifted 2×2 mesh, and the Coulomb kernel cut off across the vacuum. The PAW files are Si_GW, H, O, Ti_sv and C. Each energy is the difference of two self-consistent total energies, with and without the hole (ΔSCF). The hole is spherical and has no spin, and the rest of the core is frozen. The runs have no spin. The electron leaves the slab. Our own classical correction turns the thin slab, with a hole in every cell, into a thick solid with one hole. It treats the hole as a charge in a layered dielectric (after Komsa and Pasquarello, Phys. Rev. Lett. 110, 095505, 2013), whose permittivity is the slab's own answer to a field in r²SCAN. With a hole the bands' fillings are held, with few or no empty bands, so VASP's warnings of too few bands and of their order are expected. The energy is minimised until a step gains under 3 meV, or for at most 16 steps (twice, if those still gain over 30), in PBEsol from the ground state's orbitals, and then in each other functional from the last one's. That aims at the state which grows out of the ground state, though where the hole pulls an empty level down, electrons can drift into it. HSE06 took one point of that mesh, plus r²SCAN's change from there to the whole mesh. Charges are Bader's, from critic2, and count the hole's own. They're only a rough guide to a shift, since a hole makes its atom's basin swell, and the border between two atoms of one element moves easily. So a species' gain of Bader electrons overstates what the hole draws from the slab, most of all where its atom is bonded to the surface. A bond here is a distance within about 0.4 Å of the sum of two covalent radii.", "scale": "The calculation gives only differences, so each functional is made to match one measured line of each element, which no shift depends on: Ti 2p3/2 at 453.8 eV from the Fermi level in titanium (as given by the X-Ray Data Booklet), with HSE06 made to match r²SCAN on TiCl4 gas instead; O 1s at 539.9 eV in H2O gas (as given by Ozaki et al., 2016); C 1s at 290.84 eV in CH4 gas (as given by Wang and Chong, 2025); Si 2p3/2 at 107.1 eV in SiH4 gas (our estimate from the 107.3 eV that Ozaki et al., 2016 give for Si 2p, which we take for the doublet's centre). ", "known_errors": "Our lab check was on bare and ended faces of Si, Ge, diamond and SiC, small organic molecules on Si and Ge, and bare III–V faces. r²SCAN missed 31 measured shifts between two lines of one element in one sample by 0.12 eV on average, or 25% of their mean size (HSE06 by 0.12 eV and PBEsol by 0.14 eV), and by 0.6 at most, and had the right sign in 24 of the 25 of 0.2 eV or more. It missed 6 distances between lines of unlike elements by 0.17 eV on average, or 0.06% (HSE06 by 0.16 eV and PBEsol by 0.24 eV), and by 0.3 at most. In a change of those from one species or surface to another it missed by 0.23 eV, or 25% of the changes' mean size. That met our own marks. It had no case like this one, with such a species on this sort of substrate, so these values' errors may be larger. A transition metal's own line in a compound is less sure: r²SCAN missed 6 measured shifts of Ti, Cr, Fe and Co between gases by 0.45 eV on average, or 18% (HSE06 by 0.30 eV). The scale of Ti is set in a metallic crystal, and carries over to other materials less well. On such scales r²SCAN's binding energies of gases were off from measurements by -0.1 to +0.1 eV for Sn, -1.2 to -0.3 eV for Ti, -1.1 to -0.3 eV for Cr, +0.3 to +0.4 eV for Fe and +0.2 to +0.9 eV for Co (at most 0.3%), and no other element was tested. A distance between such a line and another element's has that error too, and shifts between like compounds should be surer. On the molecules by which we chose the PAW files, r²SCAN's shifts differed on average from those of all-electron PySCF, whose whole core relaxes, by 0.09 eV for Ti (3%; 3 molecules; 0.10 eV in the final-state part alone), 0.03 eV for O (2%; 8 molecules; 0.05 eV in the final-state part alone), 0.05 eV for C (1%; 10 molecules; 0.03 eV in the final-state part alone) and 0.18 eV for Si (7%; 6 molecules; 0.11 eV in the final-state part alone). In tests on a few insulators and semiconductors, a line moved by 0.03 eV on average and 0.16 at most with the holes twice as far apart, at the same coverage (21 holes, in PBEsol); by 0.03 eV on average and 0.10 at most with a thicker slab (9 holes, in PBEsol); by 0.01 eV on average and 0.08 at most with a finer k-mesh (15 holes, in PBEsol); by 0.03 eV on average and 0.13 at most with a cutoff of 600 eV and exact projectors (9 holes, in r²SCAN). No shift of a surface species from a free molecule was checked against measurements, and such a one also has the error of the face's vacuum level. The lines are for this coverage, and include the field of the species in the other cells. In three PBEsol tests outside metals, a quarter of the coverage moved a line by 0.14 to 0.37 eV, or 14 to 27% of the species' change to the vacuum level. A line also depends on its structure: bonds 0.02 Å shorter moved one molecule's Hf 4f by 0.22 eV.", "substrate": {"about": "Its own lines are of a hole on one atom near the clean slab's middle, which is only 6 Å under its outermost atoms, moved by their initial-state shifts to the mean of that element's atoms there.", "binding_energy_eV": {"Si 2p3/2": {"r²SCAN": 103.57, "HSE06": 103.68, "PBEsol": 103.71}}, "standard_deviation_of_those_atoms'_levels_in_r²SCAN_eV": {"Si": 0.15}, "electronic_permittivity_in_the_slab's_middle_in_r²SCAN": 11.2, "change_of_the_vacuum_level_from_the_clean_face's_in_r²SCAN_eV": -0.3}, "lines": [{"line": "Ti 2p3/2", "atom": "Ti1", "which_is": "Ti in C4H12O4Ti, bonded to 4 O, and to O of the surface", "atoms_like_it_with_itself": 1, "bond_lengths_ang": {"O": [1.79, 1.8, 1.9, 2.16], "surface O": [1.93]}, "height_over_the_clean_face's_outermost_heavy_atom_ang": 1.7, "doubt": "Its energy was slow to settle, probably as electrons drifted into a level that the hole pulls down. So every functional's value may include some or all of that transfer, and a measured line may be split, or lie higher. ", "binding_energy_eV": {"r²SCAN": 461.53, "HSE06": 461.79, "PBEsol": 461.17}, "shifts": [{"from": "free Ti(OMe)4's Ti bonded to 4 O", "eV": {"r²SCAN": -1.12, "HSE06": -1.04, "PBEsol": -1.15}, "initial-state_part_in_r²SCAN_eV": 0.88, "final-state_part_in_r²SCAN_eV": -2.0}], "in_r²SCAN": {"bader_charge_without_and_with_the_hole_e": [2.26, 2.0], "species'_gain_of_bader_electrons_with_the_hole": 0.59, "correction_for_the_hole's_images_already_included_eV": 2.96}}, {"line": "O 1s", "atom": "O2", "which_is": "O in C4H12O4Ti, bonded to C and Ti, and to Si of the surface", "atoms_like_it_with_itself": 1, "bond_lengths_ang": {"C": [1.44], "Ti": [2.16], "surface Si": [1.71]}, "height_over_the_clean_face's_outermost_heavy_atom_ang": 0.0, "binding_energy_eV": {"r²SCAN": 537.02, "HSE06": 537.04, "PBEsol": 537.04}, "shifts": [{"from": "free Ti(OMe)4's O bonded to C and Ti", "eV": {"r²SCAN": 0.13, "HSE06": 0.12, "PBEsol": 0.04}, "initial-state_part_in_r²SCAN_eV": 1.54, "final-state_part_in_r²SCAN_eV": -1.41}], "in_r²SCAN": {"bader_charge_without_and_with_the_hole_e": [-1.38, -0.82], "species'_gain_of_bader_electrons_with_the_hole": 0.18, "correction_for_the_hole's_images_already_included_eV": 2.83}}, {"line": "C 1s", "atom": "C3", "which_is": "C in C4H12O4Ti, bonded to 3 H and O", "atoms_like_it_with_itself": 1, "bond_lengths_ang": {"H": [1.09, 1.09, 1.09], "O": [1.42]}, "height_over_the_clean_face's_outermost_heavy_atom_ang": 2.2, "binding_energy_eV": {"r²SCAN": 290.66, "HSE06": 290.67, "PBEsol": 290.59}, "shifts": [{"from": "free Ti(OMe)4's C bonded to 3 H and O", "eV": {"r²SCAN": -1.29, "HSE06": -1.32, "PBEsol": -1.31}, "initial-state_part_in_r²SCAN_eV": -0.01, "final-state_part_in_r²SCAN_eV": -1.28}], "in_r²SCAN": {"bader_charge_without_and_with_the_hole_e": [0.49, -0.6], "species'_gain_of_bader_electrons_with_the_hole": 0.13, "correction_for_the_hole's_images_already_included_eV": 3.25}}, {"line": "C 1s", "atom": "C4", "which_is": "C in C4H12O4Ti, bonded to 3 H and O", "atoms_like_it_with_itself": 3, "bond_lengths_ang": {"H": [1.09, 1.09, 1.1], "O": [1.4]}, "height_over_the_clean_face's_outermost_heavy_atom_ang": 2.7, "binding_energy_eV": {"r²SCAN": 291.33, "HSE06": 291.34, "PBEsol": 291.27}, "shifts": [{"from": "free Ti(OMe)4's C bonded to 3 H and O", "eV": {"r²SCAN": -0.62, "HSE06": -0.65, "PBEsol": -0.62}, "initial-state_part_in_r²SCAN_eV": 0.51, "final-state_part_in_r²SCAN_eV": -1.13}], "in_r²SCAN": {"bader_charge_without_and_with_the_hole_e": [0.56, -0.53], "species'_gain_of_bader_electrons_with_the_hole": 0.11, "range_of_the_like_atoms'_initial-state_shifts_from_this_one_eV": [-0.12, 0.11], "correction_for_the_hole's_images_already_included_eV": 3.35}}, {"line": "O 1s", "atom": "O5", "which_is": "O in C4H12O4Ti, bonded to C and Ti", "atoms_like_it_with_itself": 1, "bond_lengths_ang": {"C": [1.42], "Ti": [1.9]}, "hydrogen_bonds": ["accepted from O, 1.76 Å from the H"], "height_over_the_clean_face's_outermost_heavy_atom_ang": 1.3, "binding_energy_eV": {"r²SCAN": 535.67, "HSE06": 535.65, "PBEsol": 535.76}, "shifts": [{"from": "free Ti(OMe)4's O bonded to C and Ti", "eV": {"r²SCAN": -1.23, "HSE06": -1.26, "PBEsol": -1.24}, "initial-state_part_in_r²SCAN_eV": 0.13, "final-state_part_in_r²SCAN_eV": -1.36}], "in_r²SCAN": {"bader_charge_without_and_with_the_hole_e": [-1.18, -0.71], "species'_gain_of_bader_electrons_with_the_hole": 0.19, "correction_for_the_hole's_images_already_included_eV": 3.15}}, {"line": "O 1s", "atom": "O6", "which_is": "O in C4H12O4Ti, bonded to C and Ti", "atoms_like_it_with_itself": 2, "bond_lengths_ang": {"C": [1.41], "Ti": [1.8]}, "height_over_the_clean_face's_outermost_heavy_atom_ang": 2.9, "binding_energy_eV": {"r²SCAN": 536.22, "HSE06": 536.23, "PBEsol": 536.3}, "shifts": [{"from": "free Ti(OMe)4's O bonded to C and Ti", "eV": {"r²SCAN": -0.67, "HSE06": -0.68, "PBEsol": -0.69}, "initial-state_part_in_r²SCAN_eV": 0.53, "final-state_part_in_r²SCAN_eV": -1.2}], "in_r²SCAN": {"bader_charge_without_and_with_the_hole_e": [-1.13, -0.68], "species'_gain_of_bader_electrons_with_the_hole": 0.19, "range_of_the_like_atoms'_initial-state_shifts_from_this_one_eV": [0.0, 0.14], "correction_for_the_hole's_images_already_included_eV": 3.37}}, {"line": "Si 2p3/2", "atom": "Si7", "which_is": "surface Si bonded to 3 Si, and to O of the species", "atoms_like_it_with_itself": 1, "bond_lengths_ang": {"Si": [2.35, 2.35, 2.41], "species O": [1.71]}, "height_over_the_clean_face's_outermost_heavy_atom_ang": -1.6, "binding_energy_eV": {"r²SCAN": 104.66, "HSE06": 104.79, "PBEsol": 104.69}, "shifts": [{"from": "the substrate's own line", "eV": {"r²SCAN": 1.09, "HSE06": 1.11, "PBEsol": 0.98}, "initial-state_part_in_r²SCAN_eV": 0.79, "final-state_part_in_r²SCAN_eV": 0.3}], "in_r²SCAN": {"bader_charge_without_and_with_the_hole_e": [0.64, -0.34], "correction_for_the_hole's_images_already_included_eV": 2.57}}, {"line": "O 1s", "atom": "O8", "which_is": "surface O bonded to H, and to Ti of the species", "atoms_like_it_with_itself": 1, "bond_lengths_ang": {"H": [0.96], "species Ti": [1.93]}, "hydrogen_bonds": ["accepted from O, 1.84 Å from the H"], "height_over_the_clean_face's_outermost_heavy_atom_ang": 0.8, "binding_energy_eV": {"r²SCAN": 535.66, "HSE06": 535.65, "PBEsol": 535.67}, "in_r²SCAN": {"bader_charge_without_and_with_the_hole_e": [-1.26, -0.82], "correction_for_the_hole's_images_already_included_eV": 3.02}}], "agreement_of_the_functionals": {"shifts_whose_sign_they_agree_on": 6, "shifts_whose_sign_they_disagree_on": 0, "other_shifts_within_0.1_eV_of_zero_in_one_or_more": 1, "their_mean_span": "0.06 eV, or 7% of the shifts' mean size"}, "clean_face's_top_atoms'_binding_energies_in_r²SCAN_eV": ["O bonded to H and Si, 0.0 Å deep: 536.60", "Si bonded to O and 3 Si, 1.5 Å deep: 104.55", "Si bonded to H and 3 Si, 1.5 Å deep: 103.77", "Si bonded to 4 Si, 2.8 Å deep: 103.48"], "structure": {"about": "In Å, with z along the outward normal. The atoms with lines are numbered, and the rest of the species and the slab's nearest atoms follow.", "cell_ang": [[10.872, 0.0, 0.0], [0.0, 10.872, 0.0], [0.0, 0.0, 26.0]], "atoms": ["Ti1 0.00 0.00 0.00", "O2 -1.06 0.79 -1.71", "C3 -1.17 -2.61 0.47", "C4 2.45 -1.54 0.99", "O5 -1.16 -1.46 -0.36", "O6 -0.79 1.09 1.20", "Si7 -0.56 0.39 -3.29", "O8 1.38 0.98 -0.92", "C -2.27 1.55 -1.57", "H -2.34 1.90 -0.54", "H -2.24 2.41 -2.25", "H -3.14 0.92 -1.81", "H -1.20 -2.33 1.53", "H -0.28 -3.23 0.30", "H -2.06 -3.21 0.24", "O 1.21 -0.90 0.97", "H 3.19 -0.98 0.41", "H 2.38 -2.54 0.57", "H 2.81 -1.61 2.02", "C -0.30 1.80 2.31", "H 0.13 2.75 2.00", "H 0.46 1.22 2.84", "H -1.13 2.00 3.00", "H 2.28 0.72 -0.71", "H -2.73 -1.57 -1.13", "H 1.57 2.80 -1.16", "H -4.03 3.83 -1.81", "Si 0.36 2.23 -4.44", "Si -2.37 -0.53 -4.49", "Si 1.13 -1.32 -3.24", "H -1.17 6.46 -1.86", "H 1.48 -1.72 -1.84", "O -3.56 -1.79 -1.63", "O 1.82 3.60 -1.66", "Si -4.35 4.17 -3.23", "H 4.23 1.07 -1.85", "Si 2.16 3.15 -3.22", "Si 3.85 1.43 -3.25", "Si -2.52 5.07 -4.43", "Si 1.63 0.92 -5.93", "Si -3.25 -2.28 -3.17", "Si -1.07 -1.81 -5.96", "H 3.62 5.65 -1.32"]}, "run_times": ["the ground state of a slab in VASP, in PBEsol and then r²SCAN, with its answer to a field (105 atoms): 675 s on 16 vCPUs (AMD EPYC).", "the ground state of a slab in VASP, in PBEsol and then r²SCAN and then HSE06 (105 atoms): 789 s on 16 vCPUs (AMD EPYC).", "a core hole of a slab in VASP, in PBEsol and then r²SCAN, 8 runs (105 atoms): 268 to 451 s each on 16 vCPUs (AMD EPYC).", "a core hole of a slab in VASP, in PBEsol and then r²SCAN and then HSE06, 8 runs (105 atoms): 447 to 770 s each on 16 vCPUs (AMD EPYC, Intel Xeon)."]}